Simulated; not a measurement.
{"formula": "Ru(SO4)2", "space_group": "C2/m", "property": "band gap and magnetic moments under pressure", "method": {"name": "r²SCAN+rVV10, from cells of slightly less and more volume with the shape and atoms relaxed, at 0 K", "program": "dft", "known_error": "In our tests of r²SCAN on nine mostly stiff crystals without moments, the gap's dE/d ln V was on average 1.0 eV from the measured one and its dE/dP 7 meV per GPa, though a soft crystal's error per GPa can be many times that, and those tests say nothing of a magnet's slopes."}, "notes": ["Its molecules, chains or layers are only weakly bound to one another, so the modulus, and any slope per GPa, is rough.", "The remaining notes are on the crystal's structure and ground state.", "Without a U, the gap in r²SCAN+rVV10 of a compound with moments on an open d shell can be several times too narrow.", "r²SCAN+rVV10 can choose the wrong magnetic order, or give one to a crystal that really has none."], "caution": "Some of these results are doubtful; see the notes after them.", "values": {"gap_slope_with_pressure_meV_per_GPa": -22.4, "gap_slope_with_log_volume_eV": 0.39, "least_direct_gap_slope_with_log_volume_eV": -0.01, "log_moment_slope_with_log_volume": 0.06, "hydrostatic_bulk_modulus_GPa": 17.5}, "structure": {"cell": {"a": 9.357, "b": 6.588, "c": 4.616, "beta": 100.52}, "sites": [["Ru", "2a", 0, 0, 0], ["S", "4i", 0.1994, 0, 0.6599], ["O", "4i", 0.1654, 0, 0.3277], ["O", "4i", 0.352, 0, 0.7527], ["O", "8j", 0.1182, 0.1757, 0.773]], "relaxed_in": "r²SCAN+rVV10", "starting_structure": "a calculated one from the Alexandria database"}, "ground_state": {"method": "r²SCAN+rVV10", "program": "dft", "energy_above_hull_meV_per_atom": 17, "band_gap_eV": 1.13, "magnetic_order": "antiferromagnetic"}, "notes_on_the_results": {"notes": ["With 2% less and more volume (steps of 0.02 in ln V), and the shape and atoms relaxed, in the same magnetic order, the pressure changes by +0.39 and −0.31 GPa, which is a bulk modulus of 17.5 GPa. Each 1% of volume changes a by 0.40%, b by 0.56% and c by 0.02%, and the angles too.", "The r²SCAN+rVV10 gap changes by −8 meV when squeezed and by +8 meV when stretched, so dE/d ln V is 0.39 eV and dE/dP is −22.4 meV per GPa.", "The least direct gap changes by 0 meV when squeezed and by 0 meV when stretched, so its dE/d ln V is −0.01 eV and its dE/dP is 0.3 meV per GPa.", "The integral of the spin density's size, which is 0.18 μB per atom, changes by −0.13% when squeezed and by +0.11% when stretched, so d ln m/d ln V is 0.06.", "A slope of under 1 eV in the volume is within the method's error, so even its sign is unsure.", "The remaining notes are on the crystal's structure and ground state.", "The ground state leaves out spin–orbit coupling, which is strong on Ru, and can change or remove the moments, and with them the order and any gap."]}, "run_times": {"this_property": ["r²SCAN+rVV10 relaxation in a fixed cell, 9 runs (22 atoms, 144 k-points, spin-polarised): from 17 s (2 steps) to 71 s (6 steps) on 16 vCPUs, summing to 4.8 min.", "r²SCAN+rVV10 single point with band energies, 3 runs (22 atoms, 144 k-points, spin-polarised): from 18 s (bands at 42 k-points) to 23 s (bands at 59 k-points) on 16 vCPUs (AMD EPYC), summing to 62 s.", "Together these used 94 vCPU-minutes."]}}